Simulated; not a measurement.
{"formula": "Cs4IO5", "space_group": "I4", "property": "magnetic ground state among collinear orders", "method": {"name": "r²SCAN+rVV10", "program": "dft", "known_error": "On insulators without a U in our tests, it told rightly whether a magnet has a net moment or is an antiferromagnet in 124 of 135, missed measured ordered moments by 0.4 μB on average, and gave an order to 9 of 22 that really have none. Its competing phases and elements may have used any of our builds. Put on one zero, their energies agreed within 0.13 meV per atom in nine of ten, but about one magnetic run in fifty ended in another state."}, "notes": ["The moments are spins alone, and a site's is that within a sphere whose radius is about 0.4 of its atom's shortest bond.", "A label such as O2 counts that element's sites, in the structure's order.", "The values with spin–orbit coupling rest on a further run, with no atom moved and the spins started along c. All the others leave it out."], "caution": "Some of these results are doubtful; see the notes after them.", "values": {"magnetic_order": "ferromagnetic", "kind_of_order_is_decided_in_this_method": false, "net_moment_μB_per_formula_unit": 1.0, "magnetisation_T": 0.051, "site_moments_μB": {"I": 0.05, "O2": 0.17}, "with_spin_orbit": {"sizes_of_spin_moments_μB": {"O": {"from": 0.01, "to": 0.16}}, "net_spin_moment_μB_per_formula_unit": 1.0}, "without_it_on_the_same_k_points": {"sizes_of_spin_moments_μB": {"O": {"from": 0.01, "to": 0.17}}, "net_spin_moment_μB_per_formula_unit": 1.0}, "list_of_orders": [{"order": "spins opposed in half of the O2–O2 pairs at 4.34 Å and all at 5.24 Å", "energy_meV_per_magnetic_atom": -0.2}, {"order": "spins opposed in half of the O2–O2 pairs at 4.34 Å and half at 5.24 Å", "energy_meV_per_magnetic_atom": -0.2}, {"order": "spins opposed in all of the O2–O2 pairs at 4.34 Å and none at 5.24 Å", "energy_meV_per_magnetic_atom": 0.0}, {"order": "parallel spins", "energy_meV_per_magnetic_atom": 0}]}, "structure": {"cell": {"a": 8.748, "c": 5.988}, "sites": [["Cs", "8c", 0.0892, 0.2996, 0], ["I", "2a", 0, 0, 0.4877], ["O", "2a", 0, 0, 0.1804], ["O", "8c", 0.0748, 0.2101, 0.5066]], "relaxed_in": "r²SCAN+rVV10", "starting_structure": "a calculated one from the Alexandria database"}, "ground_state": {"method": "r²SCAN+rVV10", "program": "dft", "energy_above_hull_meV_per_atom": 67}, "notes_on_the_results": {"notes": ["By their coarse meshes of k-points, the list's energies can be several meV off.", "The magnetic order is undecided, since the lowest states are too close to rank with confidence. One of them has opposed spins and no net moment, and the values are for another.", "No state is clearly lower than this one, of those found from 13 collinear starts. The list's distances and energies, per magnetic atom, are from rougher runs with fewer k-points, on the structure relaxed from parallel spins. With the full k-points, and relaxed only where that promised a gain, the best other state lies 0.2 meV per magnetic atom lower. That is so slight that parallel spins are shown by convention. The gap depends on the order: in r²SCAN+rVV10 and on the same k-points, another state, with opposed spins and no net moment, has a gap that is 0.22 eV wider. The list leaves out the state without moments, which lies at +60. The atoms that count as magnetic here are 4/5 of the O.", "Where a spin is spread over several atoms, as here, the gap in r²SCAN+rVV10 was typically about half of HSE06's in our tests."]}}